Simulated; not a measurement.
{"formula": "Tc2Al", "space_group": "I4/mmm", "property": "orbital make-up of the electronic states", "method": {"name": "r²SCAN, with Löwdin's projections of the states", "program": "our DFT code", "known_error": "In our tests on 61 crystals, our DFT code and VASP agreed within 0.05 eV on a centre and 1 point on a share nine times in ten, but another choice of orbitals often changes a share by 10 to 60% of itself, and typically moves a centre by 0.1 eV, or by 0.3 for an early metal's d and 0.7 for a metal's p."}, "notes": ["Our DFT code projects the states on free atoms' orbitals, made orthogonal by Löwdin's method, and our own script averages over energy, so counts and shares are approximate.", "A shell's centre is the mean energy of the middle 80% of its filled states, over all its element's atoms, and its marks are the means around their 10% and 90% points. Its count includes its share of the bonds, so a formally empty shell has one too.", "Energies are from the Fermi level, and states are counted down to −12 eV, or −17 for Al 3p. A shell may have gaps between its marks, so its centre is a mean and needn't be a level. Weight in a distant band can pull a mark far out, and the centre too.", "Densities of states are of both spins, and are converged to about 5%, except beside narrow peaks and in dips. Those at the Fermi level are averaged over about 0.1 eV, so beside a steep edge they take in its tail.", "The rest of the states lies in shells that aren't named, such as most elements' outer s, or in no orbital, as between the atoms. Most metals' empty p shells aren't projected on, so their neighbours' counts and shares take in part of that weight."], "values": {"filled_shells": {"Tc 4d": {"electrons_per_atom": 6.2, "centre_eV": -2.84, "lower_mark_eV": -5.2, "upper_mark_eV": -0.9}, "Al 3p": {"electrons_per_atom": 2.2, "centre_eV": -3.89, "lower_mark_eV": -7.0, "upper_mark_eV": -1.4}}, "states_at_the_fermi_level_per_eV_per_atom": 0.57, "mean_states_per_eV_per_atom_in_ranges_from_the_fermi_level": {"−1.5 to 0 eV": 0.67, "−0.3 to 0 eV": 0.54, "0 to 0.3 eV": 0.5, "0 to 1.5 eV": 0.56}, "shares_at_the_fermi_level_percent": {"Tc 4d": 84, "Al 3p": 7, "the rest": 9}, "states_at_the_fermi_level_per_eV_per_atom_of_its_element": {"Tc 4d": 0.72, "Al 3p": 0.12}}, "structure": {"cell": {"a": 2.969, "c": 9.469}, "sites": [["Tc", "4e", 0, 0, 0.3304], ["Al", "2a", 0, 0, 0]], "relaxed_in": "r²SCAN", "starting_structure": "a calculated one from the Materials Project"}, "ground_state": {"method": "r²SCAN", "program": "our DFT code", "energy_above_hull_meV_per_atom": 0, "magnetic_order": "none"}, "notes_on_the_results": {"notes": ["Within 1.5 eV of the Fermi level the density of states, per eV and atom and averaged over about 0.1 eV, is highest (1.60) at the lower end of that range. Within 1.5 eV of the Fermi level it is lowest (0.22) at +0.75 eV."]}, "run_times": {"this_property": ["Our DFT code, r²SCAN single point with density of states (3 atoms, 13×13×13 k-mesh, 23×23×23 k-mesh for the density of states): 17 s on 4 vCPUs (AMD EPYC)."]}}